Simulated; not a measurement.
{"formula": "NaLi5F6", "space_group": "C2/m", "property": "electric field gradients and quadrupole couplings", "method": {"name": "r²SCAN", "program": "dft", "known_error": "In our tests on 74 crystals, 83 quadrupole couplings of various elements lay typically 10% from the measured ones, and within 25% four times in five, though small ones can be far off."}, "notes": ["The gradients are for atoms at rest. Vzz is the tensor's principal value of largest size. A coupling is the size of eQVzz/h, for the isotope's tabulated quadrupole moment Q (Stone, IAEA, INDC(NDS)-0833, 2021). A site's number counts its element's sites in the structure's order.", "The remaining notes are on the crystal's structure and ground state.", "The gap of a halide in r²SCAN is typically 25 to 35% too narrow, by our tests."], "caution": "Some of these results are doubtful; see the notes after them.", "values": {"sites": {"Na": {"Vzz_1e21_V_per_m2": 0.21, "asymmetry": 0.97, "Vzz_axis": "at 71° to its shortest bond (to F)", "isotope": "23Na", "quadrupole_coupling_size_MHz": 0.517, "highest_NQR_line_MHz": 0.296}, "Li1": {"Vzz_1e21_V_per_m2": -0.116, "asymmetry": 0.94, "isotope": "7Li", "quadrupole_coupling_size_MHz": 0.112, "highest_NQR_line_MHz": 0.064}, "Li2": {"Vzz_1e21_V_per_m2": -0.052, "asymmetry": 0.58, "isotope": "7Li", "quadrupole_coupling_size_MHz": 0.05, "highest_NQR_line_MHz": 0.027}, "Li3": {"Vzz_1e21_V_per_m2": 0.068, "asymmetry": 0.34, "isotope": "7Li", "quadrupole_coupling_size_MHz": 0.066, "highest_NQR_line_MHz": 0.034}, "F1": {"Vzz_1e21_V_per_m2": 0.91, "asymmetry": 0.91}, "F2": {"Vzz_1e21_V_per_m2": -0.85, "asymmetry": 0.35}}}, "structure": {"cell": {"a": 5.04, "b": 8.752, "c": 5.022, "beta": 109.39}, "sites": [["Na", "2a", 0, 0, 0], ["Li", "2d", 0, 0.5, 0.5], ["Li", "4g", 0, 0.3322, 0], ["Li", "4h", 0, 0.1708, 0.5], ["F", "4i", 0.2636, 0, 0.7333], ["F", "8j", 0.2368, 0.3231, 0.7451]], "relaxed_in": "r²SCAN", "starting_structure": "a calculated one from the Alexandria database"}, "ground_state": {"method": "r²SCAN", "program": "dft", "energy_above_hull_meV_per_atom": 31, "magnetic_order": "none"}, "notes_on_the_results": {"notes": ["Where the asymmetry is near 1, Vzz's sign and axis say little."]}, "run_times": {"this_property": ["r²SCAN single point with electric field gradients (12 atoms, 360 k-points): 15 s on 4 vCPUs (Intel Xeon)."]}}